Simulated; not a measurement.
{"formula": "PtZr6Br15", "space_group": "Im-3m", "property": "optical response and colour of a metal", "method": {"name": "r²SCAN+rVV10", "program": "dft", "known_error": "In our tests on 21 metals, its reflectance near 633 nm missed the measured one by 4 percentage points in the median, but by 19 to 28 in copper, TiN and AuAl₂, and in an earlier test by 38 in VN."}, "notes": ["The spectrum is that of independent particles, without local fields or spin–orbit coupling. The free electrons' damping isn't calculated, but taken as 0.1 eV. The transitions between bands are smeared by 0.1 eV, and their lifetimes, which would smooth peaks and dips, are left out.", "A reflectance is a flat surface's at normal incidence, and the colour is that of its mirror reflection in daylight. They and ε are means over polarisations. The film is free-standing and has that mean ε, and the sunlight is AM1.5G. The sphere is far smaller than the wavelength, and a value for a range is a mean over photon energy. The dip is the lowest clear local minimum from 390 to 750 nm, and its place is only rough.", "The lowest plasmon is taken as the first energy at which ε₁ rises through zero with an ε₂ under 2, or under 5 if that zero is sharp. The strongest peak of energy loss can lie far higher. Over 8 eV ε₁ often grazes zero, so the plasmon can be many eV wide, and another zero could have counted. Its energy hasn't been tested against measurement."], "values": {"unscreened_plasma_energy_of_free_electrons_eV": 1.14, "lowest_plasmon_eV": 19.27, "interband_onset_eV": null, "reflectance_percent": {"450 nm": 27, "550 nm": 19, "633 nm": 23, "650 nm": 25}, "permittivity_at_633_nm": {"ε1": 5.0, "ε2": 4.4}, "dip_in_reflectance": {"wavelength_nm": 590, "reflectance_percent": 17}, "interband_ε2": {"0.5 eV": 2.2, "0.75 eV": 0.38, "1 eV": 0.02, "1.25 eV": 0.11, "1.5 eV": 2.2, "2 eV": 3.8, "3 eV": 5.2, "5 eV": 2.6}, "colour_CIELAB": {"L*": 51, "a*": 6, "b*": -10, "C*": 12}, "sunlight_absorbed_by_an_opaque_piece_percent": 79, "daylight_through_a_10_nm_film_percent": 73, "absorption_of_a_small_sphere_in_water_um2_per_um3": {"400 to 700 nm": 9.2, "700 to 1350 nm": 1.7}, "mean_interband_ε2_from_800_to_2500_nm": 0.61}, "structure": {"cell": {"a": 10.777}, "sites": [["Pt", "2a", 0, 0, 0], ["Zr", "12e", 0.2426, 0, 0], ["Br", "6b", 0, 0.5, 0.5], ["Br", "24h", 0, 0.2502, 0.2502]], "relaxed_in": "r²SCAN+rVV10", "starting_structure": "a guess, made by putting other elements into another crystal's structure, and relaxing or resizing it with learned potentials"}, "ground_state": {"method": "r²SCAN+rVV10", "program": "dft", "energy_above_hull_meV_per_atom": 7, "magnetic_order": "none"}, "notes_on_the_results": {"notes": ["The mean ε₁ first rises through zero at 0.52 eV, but with an ε₂ of 2.9 that is too damped to count as a plasmon. With such a loss a zero counts only if its width is under a fifth of its energy, and this one's width is 0.36 eV. The lowest zero that is sharp, or has little loss, is the plasmon at 19.27 eV.", "Up to 8 eV, the mean ε₂ of the transitions between bands has 6 peaks, of which the lowest in energy and the most prominent are 4.7 at 1.9 eV, 5.2 at 2.9 eV, 7.3 at 4.1 eV and 6.5 at 6.8 eV. It is already over 1 at 0.3 eV, the lowest energy that is looked at, so no onset is given. But it falls under 1 higher up. Counting only energies below 5 eV, it stays there longest from 0.62 eV, and that stretch ends at 1.43 eV. A clear window, in which it stays under 1 just above the plasmon, is looked for only where the plasmon lies under 5 eV.", "Between 0.5 and 5 eV, a small sphere of it in water absorbs with its most prominent peak at 4.36 eV, where its cross-section for each volume is 41 μm² per μm³ and ε is 2.2 + 5.0i. The sphere's plasmon needs ε₁ near −3.5 and a small ε₂.", "The remaining notes are on the crystal's structure and ground state.", "The ground state's Fermi level lies about 0.1 eV above a gap of about 1.1 eV, with 1 electron between them for every 22 atoms."]}, "run_times": {"this_property": ["r²SCAN+rVV10 single point with independent-particle optics (22 atoms, 5×5×5 k-mesh, 304 bands, k·p interpolation between the k-points): 61 s on 16 vCPUs (Intel Xeon)."]}}